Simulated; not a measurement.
{"material": "Si₀.₁₈₇₅Ge₀.₈₁₂₅/Ge on Ge(110)", "family": "junctions of silicon, germanium and tin", "design": {"substrate": "Ge", "face": "110", "first": "Si0.1875Ge0.8125", "second": "Ge"}, "junction": "Si₀.₁₈₇₅Ge₀.₈₁₂₅/Ge on Ge(110)", "substrate": "Ge", "face": "110", "method": "VASP. Each layer is strained to the substrate's lattice and relaxed in r²SCAN+rVV10. Its band edges are HSE06's, plus the shift that spin–orbit coupling gives the valence edge in r²SCAN. A superlattice of the two, relaxed in r²SCAN, lines them up. An alloy's conduction edge is the centre of its lowest unfolded valley. Its valence edge comes from the centre of its cell's three top levels, split again by the standard three-band formula, with its parents' calculated splitting under this strain and the cell's own strength of spin–orbit coupling.", "check_against_measurements": {"summary": "Against 19 measured junctions on (001), the barrier for holes missed by 0.10 eV on average, which passed narrowly. Most were measured by only one laboratory each, 17 have pure silicon as one side, and only three differ in tin, by up to 10%. The four barriers for electrons all join silicon to alloys with at most 35% germanium, so those in germanium-rich or tin alloys are unchecked, as are junctions of germanium with its tin alloys, the (110) face and the gaps.", "properties": {"barrier for holes": {"bar": "met", "least_change_taken_as_resolved": "0.2 eV"}, "barrier for electrons": {"bar": "missed, with only four measured junctions against the six needed, though those were 0.05 eV off on average", "least_change_taken_as_resolved": "0.2 eV"}}}, "limits": "The atoms are at rest and the interfaces abrupt. Each layer is taken as coherent and uniform, whether or not it could be grown so. This method's gaps are mostly too small, by up to about 0.3 eV in cubic III–V compounds, 0.5 in cubic II–VI ones and 0.9 in ZnO, so it can close a narrow gap that is really open. Against the centre of the top levels in cells of 256 atoms, in r²SCAN without spin–orbit coupling, an alloy's valence edge was mostly within 0.04 eV, but up to 0.12 too low in alloys of very unlike anions, whose highest, partly localised level lay up to 0.18 above it. The small cell also mixes the valleys, so the conduction edge can lie 0.3 eV above the cell's lowest level, and is then uncertain by about 0.1.", "definition": "A barrier is the step in energy that a carrier meets in passing from the first layer into the second, as the mean of the superlattice's two interfaces. For electrons it is the second layer's conduction edge less the first's, and for holes the first layer's valence edge less the second's.", "barriers_eV": {"HSE06": {"electrons": 0.04, "holes": -0.091}, "HSE06 with spin–orbit coupling": {"electrons": 0.04, "holes": -0.128}}, "alignment_as_calculated": "of type II, with electrons in the first layer and holes in the second, whose edges lie 0.68 eV apart, though its smaller barrier is near enough to zero for the method's error to change the type", "first_layer": {"material": "Si0.1875Ge0.8125", "cell": "one special quasirandom structure of 32 atoms", "unstrained_a_by_Vegards_law_A": 5.609, "mean_strain_in_plane_percent": 0.73, "strain_along_growth_axis_percent": -0.42, "mean_tensile_stress_in_plane_GPa": 1.5, "mean_bond_lengths_A": {"Ge–Ge": 2.452, "Si–Ge": 2.414, "Si–Si": 2.372}, "band_gap_eV": {"HSE06": 0.863, "HSE06 with spin–orbit coupling": 0.804}, "HSE06_valleys_above_conduction_edge_eV": {"L": [0.0, 0.01, 0.14, 0.13], "Δ": [0.12, 0.12, 0.14], "X": [0.24, 0.24, 0.22], "Γ": [0.43]}, "splitting_of_top_two_valence_bands_from_its_parents_under_this_strain_eV": 0.063, "small_cells_own_highest_level_above_the_valence_edge_eV": 0.006, "structure_before_relaxing": {"cell_A": [[7.99, 0.0, 0.0], [0.0, 11.3, 0.0], [0.0, 0.0, 7.898]], "symbols": ["Ge", "Ge", "Si", "Ge", "Ge", "Si", "Ge", "Ge", "Si", "Ge", "Ge", "Ge", "Ge", "Ge", "Ge", "Ge", "Ge", "Ge", "Ge", "Ge", "Ge", "Ge", "Si", "Ge", "Si", "Ge", "Ge", "Ge", "Ge", "Si", "Ge", "Ge"], "positions_A": [[0.0, 0.0, 0.987], [0.0, 1.412, 2.962], [1.998, 2.825, 2.962], [1.998, 4.238, 0.987], [0.0, 0.0, 4.936], [0.0, 1.412, 6.911], [1.998, 2.825, 6.911], [1.998, 4.238, 4.936], [0.0, 5.65, 0.987], [0.0, 7.062, 2.962], [1.998, 8.475, 2.962], [1.998, 9.888, 0.987], [0.0, 5.65, 4.936], [0.0, 7.062, 6.911], [1.998, 8.475, 6.911], [1.998, 9.888, 4.936], [3.995, 0.0, 0.987], [3.995, 1.412, 2.962], [5.993, 2.825, 2.962], [5.993, 4.238, 0.987], [3.995, 0.0, 4.936], [3.995, 1.412, 6.911], [5.993, 2.825, 6.911], [5.993, 4.238, 4.936], [3.995, 5.65, 0.987], [3.995, 7.062, 2.962], [5.993, 8.475, 2.962], [5.993, 9.888, 0.987], [3.995, 5.65, 4.936], [3.995, 7.062, 6.911], [5.993, 8.475, 6.911], [5.993, 9.888, 4.936]]}, "structure_after_relaxing": {"cell_A": [[7.99, 0.0, 0.0], [0.0, 11.3, 0.0], [0.0, 0.0, 7.899]], "symbols": ["Ge", "Ge", "Si", "Ge", "Ge", "Si", "Ge", "Ge", "Si", "Ge", "Ge", "Ge", "Ge", "Ge", "Ge", "Ge", "Ge", "Ge", "Ge", "Ge", "Ge", "Ge", "Si", "Ge", "Si", "Ge", "Ge", "Ge", "Ge", "Si", "Ge", "Ge"], "positions_A": [[-0.001, 0.026, 0.956], [0.027, 1.447, 2.958], [2.0, 2.842, 2.952], [1.998, 4.265, 1.004], [-0.001, 0.026, 4.968], [-0.026, 1.444, 6.916], [1.97, 2.81, 6.92], [1.999, 4.217, 4.918], [0.001, 5.633, 0.985], [-0.004, 7.036, 2.934], [1.993, 8.464, 2.955], [1.996, 9.898, 0.975], [0.001, 5.631, 4.938], [0.005, 7.037, 6.939], [2.026, 8.435, 6.92], [1.996, 9.886, 4.95], [3.994, 0.009, 0.987], [3.967, 1.448, 2.958], [5.989, 2.841, 2.953], [5.994, 4.266, 0.952], [3.994, 0.009, 4.937], [4.023, 1.446, 6.916], [6.019, 2.813, 6.922], [5.993, 4.217, 4.972], [3.996, 5.649, 0.958], [3.999, 7.037, 2.936], [5.997, 8.464, 2.955], [5.993, 9.898, 0.984], [3.996, 5.648, 4.969], [3.991, 7.036, 6.939], [5.965, 8.436, 6.92], [5.992, 9.885, 4.941]]}}, "second_layer": {"material": "Ge", "cell": "four atoms", "unstrained_a_by_Vegards_law_A": 5.65, "mean_strain_in_plane_percent": 0.0, "strain_along_growth_axis_percent": -0.0, "mean_tensile_stress_in_plane_GPa": -0.1, "mean_bond_lengths_A": {"Ge–Ge": 2.447}, "band_gap_eV": {"HSE06": 0.812, "HSE06 with spin–orbit coupling": 0.716}, "HSE06_valleys_above_conduction_edge_eV": {"L": [-0.0, -0.0, 0.0, 0.0], "Γ": [0.09], "Δ": [0.24, 0.24, 0.24], "X": [0.44, 0.44, 0.44]}, "r2SCAN_splitting_of_top_two_valence_bands_eV": 0.0, "structure_before_relaxing": {"cell_A": [[3.995, 0.0, 0.0], [0.0, 5.65, 0.0], [0.0, 0.0, 3.995]], "symbols": ["Ge", "Ge", "Ge", "Ge"], "positions_A": [[0.0, 0.0, 0.999], [0.0, 1.412, 2.996], [1.998, 2.825, 2.996], [1.998, 4.238, 0.999]]}, "structure_after_relaxing": {"cell_A": [[3.995, 0.0, 0.0], [0.0, 5.65, 0.0], [0.0, 0.0, 3.995]], "symbols": ["Ge", "Ge", "Ge", "Ge"], "positions_A": [[0.0, 0.0, 0.999], [0.0, 1.412, 2.996], [1.998, 2.825, 2.996], [1.998, 4.238, 0.999]]}}, "superlattice_before_relaxing": {"cell_A": [[7.99, 0.0, 0.0], [0.0, 11.3, 0.0], [0.0, 0.0, 31.779]], "symbols": ["Ge", "Ge", "Si", "Ge", "Ge", "Si", "Ge", "Ge", "Si", "Ge", "Ge", "Ge", "Ge", "Ge", "Ge", "Ge", "Ge", "Ge", "Ge", "Ge", "Ge", "Ge", "Si", "Ge", "Si", "Ge", "Ge", "Ge", "Ge", "Si", "Ge", "Ge", "Ge", "Ge", "Si", "Ge", "Ge", "Si", "Ge", "Ge", "Si", "Ge", "Ge", "Ge", "Ge", "Ge", "Ge", "Ge", "Ge", "Ge", "Ge", "Ge", "Ge", "Ge", "Si", "Ge", "Si", "Ge", "Ge", "Ge", "Ge", "Si", "Ge", "Ge", "Ge", "Ge", "Ge", "Ge", "Ge", "Ge", "Ge", "Ge", "Ge", "Ge", "Ge", "Ge", "Ge", "Ge", "Ge", "Ge", "Ge", "Ge", "Ge", "Ge", "Ge", "Ge", "Ge", "Ge", "Ge", "Ge", "Ge", "Ge", "Ge", "Ge", "Ge", "Ge", "Ge", "Ge", "Ge", "Ge", "Ge", "Ge", "Ge", "Ge", "Ge", "Ge", "Ge", "Ge", "Ge", "Ge", "Ge", "Ge", "Ge", "Ge", "Ge", "Ge", "Ge", "Ge", "Ge", "Ge", "Ge", "Ge", "Ge", "Ge", "Ge", "Ge", "Ge", "Ge"], "positions_A": [[7.989, 0.026, 0.956], [0.027, 1.447, 2.958], [2.0, 2.842, 2.952], [1.998, 4.265, 1.004], [7.989, 0.026, 4.968], [7.964, 1.444, 6.916], [1.97, 2.81, 6.92], [1.999, 4.217, 4.918], [0.001, 5.633, 0.985], [7.986, 7.036, 2.934], [1.993, 8.464, 2.955], [1.996, 9.898, 0.975], [0.001, 5.631, 4.938], [0.005, 7.037, 6.939], [2.026, 8.435, 6.92], [1.996, 9.886, 4.95], [3.994, 0.009, 0.987], [3.967, 1.448, 2.958], [5.989, 2.841, 2.953], [5.994, 4.266, 0.952], [3.994, 0.009, 4.937], [4.023, 1.446, 6.916], [6.019, 2.813, 6.922], [5.993, 4.217, 4.972], [3.996, 5.649, 0.958], [3.999, 7.037, 2.936], [5.997, 8.464, 2.955], [5.993, 9.898, 0.984], [3.996, 5.648, 4.969], [3.991, 7.036, 6.939], [5.965, 8.436, 6.92], [5.992, 9.885, 4.941], [7.989, 0.026, 8.856], [0.027, 1.447, 10.857], [2.0, 2.842, 10.851], [1.998, 4.265, 8.903], [7.989, 0.026, 12.868], [7.964, 1.444, 14.816], [1.97, 2.81, 14.819], [1.999, 4.217, 12.818], [0.001, 5.633, 8.885], [7.986, 7.036, 10.833], [1.993, 8.464, 10.854], [1.996, 9.898, 8.874], [0.001, 5.631, 12.837], [0.005, 7.037, 14.838], [2.026, 8.435, 14.82], [1.996, 9.886, 12.849], [3.994, 0.009, 8.886], [3.967, 1.448, 10.857], [5.989, 2.841, 10.853], [5.994, 4.266, 8.851], [3.994, 0.009, 12.836], [4.023, 1.446, 14.815], [6.019, 2.813, 14.821], [5.993, 4.217, 12.872], [3.996, 5.649, 8.857], [3.999, 7.037, 10.835], [5.997, 8.464, 10.854], [5.993, 9.898, 8.883], [3.996, 5.648, 12.868], [3.991, 7.036, 14.839], [5.965, 8.436, 14.82], [5.992, 9.885, 12.84], [7.99, 0.0, 16.797], [7.99, 1.412, 18.795], [1.998, 2.825, 18.795], [1.998, 4.238, 16.797], [7.99, 0.0, 20.792], [7.99, 1.412, 22.79], [1.998, 2.825, 22.79], [1.998, 4.238, 20.792], [7.99, 0.0, 24.788], [7.99, 1.412, 26.785], [1.998, 2.825, 26.785], [1.998, 4.238, 24.788], [7.99, 0.0, 28.783], [7.99, 1.412, 30.78], [1.998, 2.825, 30.78], [1.998, 4.238, 28.783], [7.99, 5.65, 16.797], [7.99, 7.062, 18.795], [1.998, 8.475, 18.795], [1.998, 9.888, 16.797], [7.99, 5.65, 20.792], [7.99, 7.062, 22.79], [1.998, 8.475, 22.79], [1.998, 9.888, 20.792], [7.99, 5.65, 24.788], [7.99, 7.062, 26.785], [1.998, 8.475, 26.785], [1.998, 9.888, 24.788], [7.99, 5.65, 28.783], [7.99, 7.062, 30.78], [1.998, 8.475, 30.78], [1.998, 9.888, 28.783], [3.995, 0.0, 16.797], [3.995, 1.412, 18.795], [5.993, 2.825, 18.795], [5.993, 4.238, 16.797], [3.995, 0.0, 20.792], [3.995, 1.412, 22.79], [5.993, 2.825, 22.79], [5.993, 4.238, 20.792], [3.995, 0.0, 24.788], [3.995, 1.412, 26.785], [5.993, 2.825, 26.785], [5.993, 4.238, 24.788], [3.995, 0.0, 28.783], [3.995, 1.412, 30.78], [5.993, 2.825, 30.78], [5.993, 4.238, 28.783], [3.995, 5.65, 16.797], [3.995, 7.062, 18.795], [5.993, 8.475, 18.795], [5.993, 9.888, 16.797], [3.995, 5.65, 20.792], [3.995, 7.062, 22.79], [5.993, 8.475, 22.79], [5.993, 9.888, 20.792], [3.995, 5.65, 24.788], [3.995, 7.062, 26.785], [5.993, 8.475, 26.785], [5.993, 9.888, 24.788], [3.995, 5.65, 28.783], [3.995, 7.062, 30.78], [5.993, 8.475, 30.78], [5.993, 9.888, 28.783]]}, "superlattice_after_relaxing": {"cell_A": [[7.99, 0.0, 0.0], [0.0, 11.3, 0.0], [0.0, 0.0, 31.779]], "symbols": ["Ge", "Ge", "Si", "Ge", "Ge", "Si", "Ge", "Ge", "Si", "Ge", "Ge", "Ge", "Ge", "Ge", "Ge", "Ge", "Ge", "Ge", "Ge", "Ge", "Ge", "Ge", "Si", "Ge", "Si", "Ge", "Ge", "Ge", "Ge", "Si", "Ge", "Ge", "Ge", "Ge", "Si", "Ge", "Ge", "Si", "Ge", "Ge", "Si", "Ge", "Ge", "Ge", "Ge", "Ge", "Ge", "Ge", "Ge", "Ge", "Ge", "Ge", "Ge", "Ge", "Si", "Ge", "Si", "Ge", "Ge", "Ge", "Ge", "Si", "Ge", "Ge", "Ge", "Ge", "Ge", "Ge", "Ge", "Ge", "Ge", "Ge", "Ge", "Ge", "Ge", "Ge", "Ge", "Ge", "Ge", "Ge", "Ge", "Ge", "Ge", "Ge", "Ge", "Ge", "Ge", "Ge", "Ge", "Ge", "Ge", "Ge", "Ge", "Ge", "Ge", "Ge", "Ge", "Ge", "Ge", "Ge", "Ge", "Ge", "Ge", "Ge", "Ge", "Ge", "Ge", "Ge", "Ge", "Ge", "Ge", "Ge", "Ge", "Ge", "Ge", "Ge", "Ge", "Ge", "Ge", "Ge", "Ge", "Ge", "Ge", "Ge", "Ge", "Ge", "Ge", "Ge"], "positions_A": [[7.996, 0.011, 0.99], [0.028, 1.449, 2.972], [1.999, 2.842, 2.956], [1.998, 4.266, 1.012], [7.988, 0.027, 4.979], [7.963, 1.445, 6.924], [1.969, 2.811, 6.921], [1.999, 4.218, 4.92], [0.005, 5.644, 0.984], [7.988, 7.041, 2.934], [1.995, 8.464, 2.963], [1.997, 9.889, 0.979], [-0.0, 5.632, 4.936], [0.005, 7.04, 6.937], [2.026, 8.437, 6.923], [1.996, 9.89, 4.955], [3.989, 0.009, 0.977], [3.966, 1.449, 2.95], [5.99, 2.84, 2.962], [5.992, 4.293, 0.986], [3.995, 0.012, 4.934], [4.023, 1.447, 6.916], [6.02, 2.814, 6.928], [5.994, 4.216, 4.98], [3.99, 5.646, 0.998], [3.998, 7.041, 2.956], [5.995, 8.465, 2.953], [5.993, 9.903, 0.982], [3.996, 5.647, 4.98], [3.991, 7.038, 6.943], [5.964, 8.438, 6.921], [5.992, 9.887, 4.941], [7.989, 0.028, 8.861], [0.028, 1.453, 10.859], [2.001, 2.847, 10.849], [1.998, 4.269, 8.901], [7.99, 0.027, 12.863], [7.963, 1.43, 14.818], [1.969, 2.793, 14.814], [1.999, 4.215, 12.82], [0.0, 5.635, 8.881], [7.986, 7.034, 10.829], [1.993, 8.463, 10.857], [1.996, 9.899, 8.878], [0.001, 5.631, 12.834], [0.003, 7.062, 14.814], [2.027, 8.45, 14.823], [1.996, 9.892, 12.849], [3.994, 0.011, 8.889], [3.966, 1.454, 10.859], [5.989, 2.846, 10.857], [5.994, 4.268, 8.854], [3.993, 0.012, 12.836], [4.024, 1.432, 14.827], [6.02, 2.796, 14.82], [5.993, 4.217, 12.88], [3.995, 5.651, 8.855], [3.999, 7.036, 10.829], [5.996, 8.463, 10.855], [5.992, 9.899, 8.885], [3.995, 5.648, 12.86], [3.993, 7.059, 14.806], [5.964, 8.449, 14.813], [5.992, 9.895, 12.836], [7.983, 0.016, 16.763], [7.99, 1.41, 18.78], [2.0, 2.826, 18.791], [1.999, 4.237, 16.79], [7.991, -0.002, 20.782], [7.991, 1.411, 22.781], [1.998, 2.824, 22.788], [1.998, 4.236, 20.79], [7.99, -0.001, 24.78], [7.99, 1.406, 26.783], [1.998, 2.821, 26.787], [1.998, 4.234, 24.788], [7.989, -0.001, 28.789], [7.991, 1.429, 30.778], [1.998, 2.844, 30.786], [1.997, 4.241, 28.78], [7.985, 5.638, 16.8], [7.989, 7.057, 18.794], [1.996, 8.475, 18.787], [1.997, 9.897, 16.794], [7.991, 5.649, 20.794], [7.991, 7.06, 22.792], [1.997, 8.472, 22.788], [1.998, 9.882, 20.79], [7.991, 5.648, 24.791], [7.99, 7.064, 26.788], [1.997, 8.477, 26.782], [1.998, 9.886, 24.783], [7.989, 5.651, 28.786], [7.992, 7.036, 30.806], [1.997, 8.459, 30.779], [1.998, 9.881, 28.786], [4.001, 0.001, 16.809], [3.996, 1.411, 18.803], [5.991, 2.826, 18.786], [5.994, 4.21, 16.765], [3.995, -0.004, 20.795], [3.995, 1.411, 22.789], [5.992, 2.825, 22.782], [5.993, 4.238, 20.784], [3.995, -0.002, 24.784], [3.995, 1.406, 26.783], [5.993, 2.821, 26.78], [5.993, 4.235, 24.783], [3.996, -0.002, 28.785], [3.994, 1.428, 30.771], [5.992, 2.844, 30.781], [5.993, 4.238, 28.774], [4.002, 5.653, 16.755], [3.997, 7.056, 18.772], [5.995, 8.473, 18.796], [5.992, 9.882, 16.799], [3.994, 5.651, 20.78], [3.995, 7.06, 22.784], [5.993, 8.472, 22.789], [5.993, 9.885, 20.793], [3.995, 5.649, 24.787], [3.995, 7.064, 26.788], [5.993, 8.477, 26.784], [5.993, 9.886, 24.785], [3.996, 5.652, 28.79], [3.993, 7.037, 30.814], [5.993, 8.459, 30.788], [5.992, 9.877, 28.79]]}, "run_times": ["r²SCAN+rVV10 relaxation of a strained layer in VASP, 2 runs (4 to 32 atoms): 65 to 2,479 s each on 16 vCPUs (Intel Xeon).", "r²SCAN and HSE06 levels of a strained layer in VASP, 2 runs (4 to 32 atoms): 246 to 3,248 s each on 16 vCPUs (AMD EPYC, Intel Xeon).", "r²SCAN levels of a strained layer, without and with spin–orbit coupling, in VASP, 2 runs (4 to 32 atoms): 62 to 1,038 s each on 16 vCPUs (Intel Xeon).", "r²SCAN relaxation of the superlattice in VASP (128 atoms): 2,022 s on 60 vCPUs (AMD EPYC)."]}